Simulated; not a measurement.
{"step": "(Cp)* → CHCHCHCHCH*", "abbreviations": {"Cp": "cyclopentadienyl, C5H5"}, "face": "TaSi₂(10-12)", "about": "Part of a network of reactions for the thermal atomic layer deposition of TaSi2 on itself. The slab was cut from the crystal at rev-vdW-DF2's lattice (a = 4.800, c = 6.586 Å), and is 7.6 Å thick, with its lowest 52% of atoms held and Si outermost. In rev-vdW-DF2 it had the lowest surface energy of 24 endings of 6 low-index faces that aren't polar, each in its smallest cell, at chemical potentials midway between those of the film's equilibria with its two neighbouring solids. In rev-vdW-DF2's tests of this slab with Cl, CO and an adatom, a finer k-mesh than the energies' moved an energy of adsorption by up to 0.009 eV (0.6%), a wider cell (where the site was the same) by 0.01 eV (0.7%), and more held layers by 0.06 eV (3.8%), where the percentages are of those energies' mean size.", "method": "Plane-wave PAW DFT in our DFT code. rev-vdW-DF2 made the structures and vibrations, from starts that learned potentials proposed, and r²SCAN+rVV10, optB88-vdW and RPBE are single points on those structures. optB88-vdW is close kin to rev-vdW-DF2, so their agreement shows little, and RPBE has no dispersion, so it binds large fragments too weakly. A star marks what is adsorbed. Each fragment is alone in its cell on a clean face, where a film that grows is crowded and rough. Energies are electronic, with no zero-point energy unless they say so. The slab is Ta27Si60, with its lowest 45 atoms held, in a cell of 1.53 nm² by 25 Å, with a dipole correction. Its k-mesh is 2×2 shifted for structures and 3×3 shifted for energies, which are extrapolated from a Gaussian smearing of 0.2 eV. Each energy had a search for lower electronic states. rev-vdW-DF2's also tested for a magnet, and the other methods have spin only where it found one. Wavenumbers are with the slab held still, so by the reduced mass the stretch of a bond to one of its atoms is too low, by up to about half where that atom is much the lighter. Reactants and products are each at their lowest found, and apart, from runs that aren't among those timed here. Atoms count as bonded within 1.22 times the sum of their covalent radii plus 0.1 Å, and hollows of different stacking aren't told apart.", "search": "The learned potential PET-MAD began 18 scans and 40 guesses with the bonds half made, and refined the lowest, which it also tried at 24 other places. Another learned potential climbed from 32 copies of the lowest tops. DFT tried 4 of the lowest paths, and a lower one may exist. Moves between sites and conformers are taken to be faster than the step. One calculator jumped between all these structures, which is the likely cause of any warning on its trajectory's energy.", "known_errors": ["Against 15 barriers of small molecules on Ru, Rh, Ir and NiAl, derived from measurements (three are those of functionals that match molecular beams, one of them RPBE), the mean absolute error was 0.41 eV (46% of the mean size) in rev-vdW-DF2, 0.50 (55%) in r²SCAN+rVV10, 0.35 (39%) in optB88-vdW and 0.16 (18%) in RPBE. On average rev-vdW-DF2 put the 7 from the gas 0.56 eV (77%) too low, the 5 splittings on the surface 0.29 eV (31%) too low and the 3 recombinations 0.28 eV (22%) too high. In rev-vdW-DF2, 29 differences between them of over 0.2 eV (0.87 on average) were 58% off, and 86% had the right sign. So rev-vdW-DF2 missed our pass mark (0.2 eV and 25%, with differences under 50% off and 85% right in sign). RPBE met it. Trends between faces are barely tested. No measured case had a halogen, a precursor or a large ligand, or was on Mo or a silicide.", "A random 162 steps were searched again on PET-MAD alone, about three times as hard and from another seed. In rev-vdW-DF2 its top was over 0.1 eV lower (about 14% of a typical barrier) in 24, and that much higher in 11. Only 10 of the lower ones were converged saddles that lead to the products, and those were at most 0.5 eV lower.", "As a test of the program alone, VASP made r²SCAN+rVV10 single points on the same structures for 1099 steps of smaller fragments without spin. Its barriers differed from our DFT code's by a mean 0.004 eV (0.6% of their mean size), and by at most 0.03."], "outcome": "The top is a saddle that was converged on DFT's forces, with a negative curvature along its mode. DFT relaxations from its two sides gave the structures before and after it. Those could stop at 0.05 eV/Å, so either may be a shelf and no true minimum.", "top_above_the_reactants_eV": {"rev-vdW-DF2": 1.09, "r²SCAN+rVV10": 1.1, "optB88-vdW": 1.1, "RPBE": 1.18, "range": "0.09 eV, 8% of their mean size (0.01 eV without RPBE)"}, "reaction_energy_eV": {"rev-vdW-DF2": -0.26, "r²SCAN+rVV10": -0.23, "optB88-vdW": -0.22, "RPBE": 0.13, "range": "0.39 eV, 186% of their mean size (0.04 eV without RPBE)", "signs": "differ, but only by RPBE's"}, "rates": {"about": "By transition-state theory, at kT/h over the highest in free energy of the top and the two sides, with no tunnelling, diffusion or count of equivalent paths. Where two fragments meet, a constant is per site, and is to be multiplied by both coverages. The adsorbate's atoms vibrate harmonically on a rigid slab, with imaginary modes and those under 50 cm⁻¹ raised to that, which understates the entropy of what is loosely bound.", "°C": [200, 300, 400], "forward": {"rev-vdW-DF2_zero_point_change_to_the_top_eV": -0.1, "rev-vdW-DF2_prefactor_over_the_top_at_300_°C_per_s": "2.1e+12", "log10_rate_constant_per_s": {"rev-vdW-DF2": [1.7, 3.6, 4.9], "r²SCAN+rVV10": [1.6, 3.5, 4.9], "optB88-vdW": [1.6, 3.5, 4.8], "RPBE": [0.7, 2.8, 4.2], "range": [1.0, 0.8, 0.7], "range_without_RPBE": [0.1, 0.1, 0.1]}}, "backward": {"rev-vdW-DF2_zero_point_change_to_the_top_eV": -0.04, "rev-vdW-DF2_prefactor_over_the_top_at_300_°C_per_s": "1.8e+13", "log10_rate_constant_per_s": {"rev-vdW-DF2": [-0.8, 1.7, 3.5], "r²SCAN+rVV10": [-0.5, 2.0, 3.7], "optB88-vdW": [-0.4, 2.0, 3.7], "RPBE": [2.4, 4.4, 5.7], "range": [3.2, 2.7, 2.2], "range_without_RPBE": [0.4, 0.3, 0.2]}}}, "in_rev-vdW-DF2": {"apart": {"(Cp)*": "C to 1 Ta (×2); C to 1 Si", "CHCHCHCHCH*": "C to 1 Si and 1 Ta (×2); C to 1 Ta (×3)"}, "along_the_path": {"before": {"eV_against_the_top_on_the_structures_mesh": -1.05, "parting_C1–C9_Å": 1.51, "bonded": "C to 1 Si and 1 Ta; C to 1 Si; C to 1 Ta"}, "top": {"eV_against_the_top_on_the_structures_mesh": 0.0, "parting_C1–C9_Å": 2.3, "bonded": "C to 1 Si and 1 Ta (×2); C to 1 Si"}, "after": {"eV_against_the_top_on_the_structures_mesh": -0.62, "parting_C1–C9_Å": 2.9, "bonded": "C to 1 Si and 1 Ta (×2)"}}, "at_the_top": {"bonds_to_the_slab_Å": {"C1–Si(s)": [1.91], "C1–Ta(s)": [2.49], "C7–Si(s)": [1.95], "C9–Si(s)": [2.14], "C9–Ta(s)": [2.16]}, "own_bonds_Å": {"C1–C3": 1.47, "C3–C5": 1.35, "C5–C7": 1.47, "C7–C9": 1.48}, "bader_charge_e": -1.72, "bader_charges_e": {"C1": -0.84, "C3": -0.03, "C5": -0.02, "C7": -0.52, "C9": -0.53}, "work_function_eV": {"clean": 4.94, "with_it": 4.49}, "d_band_centre_of_the_bonded_atoms_when_clean_eV": 0.62, "largest_move_of_a_slab_atom_Å": 0.27, "wavenumbers_cm-1": "352i 111 120 204 242 355 442 489 511 573 678 743 782 816 886 925 947 983 1086 1096 1135 1168 1281 1329 1558 2918 2983 2985 3036 3092", "structure_Å": "C1 0.00 0.00 1.37; H2 -0.43 0.91 1.81; C3 0.17 -1.15 2.27; H4 -0.72 -1.49 2.83; C5 1.33 -1.83 2.39; H6 1.42 -2.76 2.95; C7 2.54 -1.18 1.86; H8 3.40 -1.22 2.53; C9 2.29 0.11 1.18; H10 2.90 0.94 1.59; Ta(s) 1.29 0.51 -0.70; Si(s) -1.10 -0.70 -0.03; Si(s) 2.82 -1.58 -0.03"}}, "run_times": ["a search for a fragment's poses with the learned potential PET-MAD (97 atoms): 588 s on 16 vCPUs (AMD EPYC).", "a search for a step's saddles with the learned potential PET-MAD (97 atoms): 499 s on 16 vCPUs (Intel Xeon).", "rev-vdW-DF2 search for a saddle and its ends in our DFT code, with the learned potential PET-MAD choosing the steps, 2 runs (97 atoms): 749 to 1,007 s each on 16 vCPUs (AMD EPYC).", "rev-vdW-DF2 relaxation of a slab in our DFT code (87 atoms): 36 s on 16 vCPUs (AMD EPYC).", "rev-vdW-DF2 single point on a slab in our DFT code, with a search for lower electronic states, 3 runs (87 to 97 atoms): 24 to 352 s each on 16 vCPUs (AMD EPYC).", "r²SCAN+rVV10 single point on a slab in our DFT code, with a search for lower electronic states, 2 runs (87 to 97 atoms): 135 to 244 s each on 16 vCPUs (AMD EPYC).", "optB88-vdW single point on a slab in our DFT code, with a search for lower electronic states, 2 runs (87 to 97 atoms): 43 to 76 s each on 16 vCPUs (AMD EPYC).", "RPBE single point on a slab in our DFT code, with a search for lower electronic states, 2 runs (87 to 97 atoms): 48 to 86 s each on 16 vCPUs (AMD EPYC, Intel Xeon).", "searches for saddles and their ends with a learned potential, and not DFT (97 atoms): 21 s on one shared H100.", "rev-vdW-DF2 force constants of an adsorbate by finite differences in our DFT code, 2 runs (97 atoms): 699 to 815 s each on 16 vCPUs (AMD EPYC, Intel Xeon)."]}